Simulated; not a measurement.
{"step": "PH* → H* + P*", "face": "CsCl-type RuSi(110)", "about": "Part of a network of reactions for the thermal atomic layer deposition of RuSi on itself. The slab was cut from the crystal at rev-vdW-DF2's lattice (a = 2.931 Å), and is 6.3 Å thick, with its lowest 50% of atoms held and Ru and Si outermost. In rev-vdW-DF2 it had the lowest surface energy of 8 endings of 5 low-index faces that aren't polar, each in its smallest cell, at chemical potentials midway between those of the film's equilibria with its two neighbouring solids. In rev-vdW-DF2's tests of this slab with Cl, CO and an adatom, a finer k-mesh than the energies' moved an energy of adsorption by up to 0.03 eV (1.5%), a wider cell (where the site was the same) by 0.02 eV (1.1%), and more held layers by 0.04 eV (2.2%), where the percentages are of those energies' mean size. The film is taken to be this form of the crystal, though it may grow in another, or be amorphous.", "method": "Plane-wave PAW DFT in our DFT code. rev-vdW-DF2 made the structures and vibrations, from starts that learned potentials proposed, and r²SCAN+rVV10, optB88-vdW and RPBE are single points on those structures. optB88-vdW is close kin to rev-vdW-DF2, so their agreement shows little, and RPBE has no dispersion, so it binds large fragments too weakly. A star marks what is adsorbed. Each fragment is alone in its cell on a clean face, where a film that grows is crowded and rough. Energies are electronic, with no zero-point energy unless they say so. The slab is Ru32Si32, with its lowest 32 atoms held, in a cell of 0.97 nm² by 22.5 Å, with a dipole correction. Its k-mesh is 2×2 shifted for structures and 3×3 for energies, which are extrapolated from a Gaussian smearing of 0.2 eV. Each energy had a search for lower electronic states. rev-vdW-DF2's also tested for a magnet, and the other methods have spin only where it found one. Wavenumbers are with the slab held still, so by the reduced mass the stretch of a bond to one of its atoms is too low, by up to about half where that atom is much the lighter. Reactants and products are each at their lowest found, and apart, from runs that aren't among those timed here. Atoms count as bonded within 1.22 times the sum of their covalent radii plus 0.1 Å, and hollows of different stacking aren't told apart.", "search": "The learned potential PET-MAD began 18 scans and 40 guesses with the bonds half made, and refined the lowest, which it also tried at 24 other places. Another learned potential climbed from 32 copies of the lowest tops. DFT tried 1 of the lowest paths, and a lower one may exist. Moves between sites and conformers are taken to be faster than the step. One calculator jumped between all these structures, which is the likely cause of any warning on its trajectory's energy.", "known_errors": ["Against 15 barriers of small molecules on Ru, Rh, Ir and NiAl, derived from measurements (three are those of functionals that match molecular beams, one of them RPBE), the mean absolute error was 0.41 eV (46% of the mean size) in rev-vdW-DF2, 0.50 (55%) in r²SCAN+rVV10, 0.35 (39%) in optB88-vdW and 0.16 (18%) in RPBE. On average rev-vdW-DF2 put the 7 from the gas 0.56 eV (77%) too low, the 5 splittings on the surface 0.29 eV (31%) too low and the 3 recombinations 0.28 eV (22%) too high. In rev-vdW-DF2, 29 differences between them of over 0.2 eV (0.87 on average) were 58% off, and 86% had the right sign. So rev-vdW-DF2 missed our pass mark (0.2 eV and 25%, with differences under 50% off and 85% right in sign). RPBE met it. Trends between faces are barely tested. No measured case had a halogen, a precursor or a large ligand, or was on Mo or a silicide.", "A random 162 steps were searched again on PET-MAD alone, about three times as hard and from another seed. In rev-vdW-DF2 its top was over 0.1 eV lower (about 14% of a typical barrier) in 24, and that much higher in 11. Only 10 of the lower ones were converged saddles that lead to the products, and those were at most 0.5 eV lower.", "As a test of the program alone, VASP made r²SCAN+rVV10 single points on the same structures for 1099 steps of smaller fragments without spin. Its barriers differed from our DFT code's by a mean 0.004 eV (0.6% of their mean size), and by at most 0.03."], "outcome": "The top is a saddle that was converged on DFT's forces, with a negative curvature along its mode. DFT relaxations from its two sides gave the structures before and after it. Those could stop at 0.05 eV/Å, so either may be a shelf and no true minimum.", "top_above_the_reactants_eV": {"rev-vdW-DF2": 0.01, "r²SCAN+rVV10": 0.03, "optB88-vdW": 0.02, "RPBE": 0.03, "range": "0.02 eV, of values near zero (0.02 eV without RPBE)"}, "reaction_energy_eV": {"rev-vdW-DF2": -0.15, "r²SCAN+rVV10": -0.13, "optB88-vdW": -0.16, "RPBE": -0.09, "range": "0.07 eV, 53% of their mean size (0.03 eV without RPBE)", "signs": "agree"}, "rates": {"about": "By transition-state theory, at kT/h over the highest in free energy of the top and the two sides, with no tunnelling, diffusion or count of equivalent paths. Where two fragments meet, a constant is per site, and is to be multiplied by both coverages. The adsorbate's atoms vibrate harmonically on a rigid slab, with imaginary modes and those under 50 cm⁻¹ raised to that, which understates the entropy of what is loosely bound.", "°C": [200, 300, 400], "forward": {"rev-vdW-DF2_zero_point_change_to_the_top_eV": -0.04, "rev-vdW-DF2_prefactor_over_the_top_at_300_°C_per_s": "8.9e+12", "log10_rate_constant_per_s": {"rev-vdW-DF2": [13.0, 13.1, 13.1], "r²SCAN+rVV10": [12.9, 13.0, 13.0], "optB88-vdW": [13.0, 13.1, 13.1], "RPBE": [12.9, 13.0, 13.0], "range": [0.1, 0.1, 0.1], "range_without_RPBE": [0.1, 0.1, 0.1]}}, "backward": {"rev-vdW-DF2_zero_point_change_to_the_top_eV": -0.03, "rev-vdW-DF2_prefactor_over_the_top_at_300_°C_per_s": "6.1e+12", "log10_rate_constant_per_s": {"rev-vdW-DF2": [11.1, 11.5, 11.7], "r²SCAN+rVV10": [11.3, 11.6, 11.8], "optB88-vdW": [11.0, 11.4, 11.7], "RPBE": [11.7, 11.9, 12.1], "range": [0.7, 0.5, 0.4], "range_without_RPBE": [0.3, 0.2, 0.1]}}}, "in_rev-vdW-DF2": {"apart": {"PH*": "P to 2 Ru and 1 Si; H to 1 Ru", "H*": "H to 1 Ru", "P*": "P to 2 Ru and 1 Si"}, "along_the_path": {"before": {"eV_against_the_top_on_the_structures_mesh": -0.02, "parting_P1–H2_Å": 1.65, "bonded": "P to 2 Ru and 1 Si; H to 1 Ru"}, "top": {"eV_against_the_top_on_the_structures_mesh": 0.0, "parting_P1–H2_Å": 1.89, "bonded": "P to 2 Ru and 1 Si; H to 1 Ru"}, "after": {"eV_against_the_top_on_the_structures_mesh": -0.05, "parting_P1–H2_Å": 2.4, "bonded": "P to 2 Ru and 1 Si; H to 1 Ru"}}, "at_the_top": {"bonds_to_the_slab_Å": {"P1–Si(s)": [2.24], "P1–Ru(s)": [2.37, 2.49], "H2–Ru(s)": [1.68]}, "bader_charge_e": -0.55, "bader_charges_e": {"P1": -0.43, "H2": -0.12}, "work_function_eV": {"clean": 5.14, "with_it": 5.12}, "d_band_centre_of_the_bonded_atoms_when_clean_eV": -1.33, "largest_move_of_a_slab_atom_Å": 0.25, "wavenumbers_cm-1": "305i 218 239 336 401 1715", "structure_Å": "P1 0.00 0.00 1.65; H2 -1.69 -0.85 1.65; Si(s) 1.16 -1.01 0.02; Ru(s) 0.04 1.60 -0.09; Ru(s) -1.67 -0.78 -0.02"}}, "run_times": ["a search for a fragment's poses with the learned potential PET-MAD (66 atoms): 60 s on 16 vCPUs (AMD EPYC).", "a search for a step's saddles with the learned potential PET-MAD (66 atoms): 681 s on 16 vCPUs (Intel Xeon).", "rev-vdW-DF2 search for a saddle and its ends in our DFT code, with the learned potential PET-MAD choosing the steps (66 atoms): 305 s on 16 vCPUs (Intel Xeon).", "rev-vdW-DF2 relaxation of a slab in our DFT code (64 atoms): 22 s on 16 vCPUs (AMD EPYC).", "rev-vdW-DF2 single point on a slab in our DFT code, with a search for lower electronic states, 3 runs (64 to 66 atoms): 13 to 166 s each on 16 vCPUs (AMD EPYC).", "r²SCAN+rVV10 single point on a slab in our DFT code, with a search for lower electronic states, 2 runs (64 to 66 atoms): 57 to 106 s each on 16 vCPUs (AMD EPYC, Intel Xeon).", "optB88-vdW single point on a slab in our DFT code, with a search for lower electronic states, 2 runs (64 to 66 atoms): 24 to 25 s each on 16 vCPUs (AMD EPYC).", "RPBE single point on a slab in our DFT code, with a search for lower electronic states, 2 runs (64 to 66 atoms): 15 to 40 s each on 16 vCPUs (AMD EPYC).", "searches for saddles and their ends with a learned potential, and not DFT (66 atoms): 9 s on one shared H100.", "rev-vdW-DF2 force constants of an adsorbate by finite differences in our DFT code (66 atoms): 138 s on 16 vCPUs (Intel Xeon)."]}